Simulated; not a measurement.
{"formula": "EuGdSe2", "space_group": "R-3m", "property": "electric field gradients and quadrupole couplings", "method": {"name": "r²SCAN+rVV10", "program": "dft", "known_error": "In our tests on 74 crystals, none a known magnet or with a U, 83 quadrupole couplings lay typically 10% from the measured ones, but small ones can be far off, and in four salts with nearly degenerate d orbitals Fe's Mössbauer splittings were mostly 1.6 to 3 times too large."}, "notes": ["The gradients are for atoms at rest. Vzz is the tensor's principal value of largest size. A coupling is the size of eQVzz/h, for the isotope's tabulated quadrupole moment Q (Stone, IAEA, INDC(NDS)-0833, 2021).", "Spin–orbit coupling is left out, which can move the gradients at and beside Eu and Gd. In our tests it moved some heavy elements' by next to nothing, and Bi's in Bi₂Se₃ by over half.", "The gradient at Gd is less sure than the known error says: in our tests on three metals, Gd's was 0.4 to 1.6 times the measured one.", "We haven't compared a gradient at Eu with measurement, so the known error doesn't cover it.", "The gradients are those of the magnetic state, whose order, uneven filling of the orbitals or slight distortion can give a site a gradient or an asymmetry that the structure's symmetry forbids. Where it makes a site's atoms differ, the largest is given. An NQR line leaves out the hyperfine field of that order, which would split it.", "The remaining notes are on the crystal's structure and ground state.", "r²SCAN puts Eu's filled 4f levels too high, which narrows the gap of a compound of divalent Eu or closes it, and its volume can be 5% too small."], "caution": "Some of these results are doubtful; see the notes after them.", "values": {"sites": {"Eu": {"Vzz_1e21_V_per_m2": -1.17, "asymmetry": 0.0, "Vzz_axis": "along c", "isotope": "151Eu", "quadrupole_coupling_size_MHz": 25.5, "highest_NQR_line_MHz": 7.65}, "Gd": {"Vzz_1e21_V_per_m2": -0.31, "asymmetry": 0.0, "isotope": "155Gd", "quadrupole_coupling_size_MHz": 9.47, "highest_NQR_line_MHz": 4.73}, "Se": {"Vzz_1e21_V_per_m2": -0.08, "asymmetry": 0.0}}}, "structure": {"cell": {"a": 4.159, "c": 20.696}, "sites": [["Eu", "3a", 0, 0, 0], ["Gd", "3b", 0, 0, 0.5], ["Se", "6c", 0, 0, 0.2467]], "relaxed_in": "r²SCAN+rVV10", "starting_structure": "a guess, made by putting other elements into another crystal's structure, and relaxing or resizing it with learned potentials"}, "ground_state": {"method": "r²SCAN+rVV10", "program": "dft", "energy_above_hull_meV_per_atom": 1, "magnetic_order": "ferrimagnetic", "kind_of_order_is_decided_in_this_method": false}, "notes_on_the_results": {"notes": ["At Gd and Se, a coarser mesh of k-points may change the gradient by up to a quarter, or by 0.04 × 10²¹ V/m² where it is small.", "The remaining notes are on the crystal's structure and ground state.", "The magnetic order is undecided, since the lowest states are too close to rank with confidence.", "r²SCAN+rVV10 can choose the wrong magnetic order in a metal."]}, "run_times": {"this_property": ["r²SCAN+rVV10 single point with electric field gradients, with its SCF unconverged (4 atoms, 10,976 k-points, spin-polarised): 12 min on 16 vCPUs (Intel Xeon).", "r²SCAN+rVV10 single point with electric field gradients, 2 runs (4 atoms, spin-polarised): 2.1 min (4,000 k-points) and 7.0 min (10,976 k-points) on 16 vCPUs (Intel Xeon).", "Together these used 5.6 vCPU-hours."]}}